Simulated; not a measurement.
{"material": "amorphous In₄₅Al₂₈Ga₂₇ oxide", "family": "amorphous oxide semiconductors", "design": {"base": "In", "second": "Ga", "second_percent": 27, "third": "Al", "third_percent": 28, "fourth": null, "fourth_percent": 0}, "nominal_atomic_percent": {"Al": 11.2, "Ga": 10.8, "In": 18.0, "O": 60.0}, "method": "One cell of this glass, which learned potentials quenched from the melt and DFT then relaxed. One cell's values scatter about the glass's. Springs kept the hot anions from pairing. So fast a quench leaves more disorder than a real glass has, and the composition may really crystallise or unmix. VASP then calculated the cells in r²SCAN+rVV10 at one k-point, without spin. A cell counts as relaxed if no force is over 0.15 eV/Å. A learned potential proposes how the ions follow a strain or a field, and directions in which it slides are pinned. That can leave one cell's modulus a fifth too high. The moduli are Voigt's averages, an upper bound. Neighbours are counted within 1.32 times the cation's usual distance to its three nearest anions, and their means are over the cations. The mean bond length averages each kind of bond's median. The formation energy is from the elements' crystals and molecules, whose runs had their own cutoff and k-meshes, with no correction. The electrons' responses are plain r²SCAN's. The spectrum is of independent electrons on a finer mesh, with the empty bands raised by HSE06's shift. Tauc's line is fitted where α is 30,000 to 200,000 per cm, and no gap is given where it ends well below the cells' lowest transitions. The index is at 633 nm, from ε∞ in a finite field, with that spectrum's dispersion.", "check_against_measurements": {"summary": "Against measurements on dense films and bulk glasses of oxides and oxynitrides, this method's mean error, and its root-mean-square error in a change, were: density 1% low and 5% (45 cases); Young's modulus 18% low and 21% (29 cases); index 1% high and 3% (34 cases); dielectric constant κ 3% low and 37% (76 cases); Tauc gap 13% low and 23% (31 cases, and 1 with no value). Over amorphous materials of all sorts, they were 1% high and 2% for 50 bond lengths, and 1% high and 13% for 53 coordination numbers. No formation energy or thermal conductivity was compared.", "properties": {"density": {"bar": "met", "least_change_taken_as_resolved": "12%"}, "Young's modulus": {"bar": "missed, with an error in a change of 21% (23% among films), against a bar of 11% and 64% for predicting no change", "least_change_taken_as_resolved": "26%"}, "refractive index": {"bar": "missed, with an error in a change of 4.1% among films, against a bar of 3.5% and 19% for predicting no change", "least_change_taken_as_resolved": "7%"}, "dielectric constant κ": {"bar": "missed, with an error in a change of 37% (45% among films), against a bar of 15% and 90% for predicting no change", "least_change_taken_as_resolved": "57%"}, "mean bond length": {"bar": "missed, with an error in a change of 2.7% among films, against a bar of 2% and 22% for predicting no change", "least_change_taken_as_resolved": "4%"}, "mean coordination number": {"bar": "missed, with an error in a change of 13% (15% among films), against a bar of 10% and 69% for predicting no change", "least_change_taken_as_resolved": "17%"}}}, "atoms_in_the_cell": {"Al": 11, "Ga": 11, "In": 18, "O": 60}, "density_g_per_cm3": 5.244, "youngs_modulus_gpa": 102.468, "mean_coordination": 4.825, "mean_bond_length_angstrom": 1.984, "formation_energy_ev_per_atom": -2.198, "static_dielectric_constant": 11.142, "refractive_index": 1.9, "bulk_modulus_gpa": 96.407, "shear_modulus_gpa": 38.73, "electronic_dielectric_constant": 3.476, "hse06_gap_between_levels_at_gamma_ev": 2.719, "failures": [], "structure_from_the_learned_potential": {"cubic_cell_side_angstrom": 10.921, "positions_angstrom": {"Al": [[10.285, 2.933, 3.504], [7.81, 10.519, 7.504], [10.002, 7.013, 0.096], [6.206, 5.442, 2.483], [6.996, 2.96, 4.061], [6.003, 8.062, 3.431], [9.434, 1.985, 9.475], [0.009, 1.792, 6.511], [10.681, 9.764, 8.17], [3.413, 4.39, 1.085], [7.552, 8.393, 1.185]], "Ga": [[2.419, 8.194, 7.735], [5.294, 8.747, 6.2], [3.658, 6.466, 3.517], [4.677, 0.667, 4.255], [3.916, 3.498, 3.755], [1.736, 6.094, 9.887], [0.192, 4.258, 7.562], [4.725, 6.034, 8.246], [1.406, 0.772, 9.299], [1.28, 5.432, 4.673], [10.703, 9.339, 3.465]], "In": [[5.4, 3.028, 9.388], [9.531, 6.171, 2.89], [2.664, 9.09, 4.58], [7.742, 10.625, 4.138], [10.123, 7.413, 6.268], [3.78, 1.476, 0.89], [7.981, 2.809, 1.164], [7.694, 5.142, 10.088], [10.782, 0.491, 1.208], [6.971, 5.811, 5.599], [4.595, 9.427, 1.378], [3.4, 2.703, 6.97], [0.202, 3.83, 0.238], [7.389, 7.76, 8.556], [1.736, 9.208, 0.043], [7.087, 0.144, 10.632], [4.446, 10.812, 8.538], [7.524, 2.421, 7.147]], "O": [[9.753, 2.787, 7.635], [8.504, 2.823, 3.16], [9.205, 7.895, 1.421], [3.367, 8.141, 0.502], [9.055, 3.488, 10.386], [8.962, 1.011, 0.262], [8.859, 6.788, 9.724], [7.753, 5.513, 3.633], [7.084, 3.861, 8.582], [4.905, 10.803, 10.628], [6.648, 9.575, 2.269], [1.928, 7.035, 3.917], [3.854, 2.158, 5.007], [2.971, 1.414, 8.552], [2.978, 6.665, 8.658], [9.016, 9.27, 7.744], [7.303, 9.034, 10.481], [4.316, 5.563, 2.008], [3.469, 8.074, 6.258], [10.844, 4.639, 3.702], [0.594, 8.35, 7.495], [6.025, 6.389, 9.504], [2.764, 9.627, 8.795], [3.946, 3.304, 10.745], [9.963, 7.755, 4.219], [8.121, 0.867, 8.75], [6.396, 1.278, 3.978], [5.49, 1.615, 7.792], [6.512, 7.181, 1.937], [0.702, 9.644, 1.873], [5.478, 6.436, 4.162], [8.364, 6.622, 6.901], [7.989, 0.556, 6.091], [10.878, 2.474, 1.888], [0.183, 10.201, 9.821], [0.232, 2.069, 9.903], [1.95, 5.052, 0.456], [6.695, 8.833, 4.883], [0.291, 0.4, 7.533], [10.513, 1.968, 4.883], [0.649, 7.476, 10.407], [0.48, 4.906, 9.201], [9.398, 10.564, 3.014], [7.005, 4.666, 1.056], [4.335, 4.277, 7.923], [3.063, 4.868, 4.608], [6.31, 1.993, 0.223], [1.326, 3.003, 6.798], [7.077, 3.693, 5.638], [5.688, 3.801, 3.269], [0.39, 5.634, 6.308], [0.865, 9.854, 4.835], [5.727, 7.006, 6.959], [6.232, 9.62, 7.727], [4.339, 10.313, 5.512], [4.055, 0.223, 2.564], [2.036, 0.502, 0.218], [3.06, 3.053, 2.215], [4.224, 8.398, 3.295], [10.092, 5.501, 1.007]]}}, "structure_relaxed_by_dft": {"cubic_cell_side_angstrom": 10.901, "positions_angstrom": {"Al": [[10.272, 2.907, 3.496], [7.785, 10.503, 7.485], [9.99, 7.014, 0.097], [6.196, 5.434, 2.481], [6.99, 2.969, 4.055], [6.002, 8.062, 3.423], [9.415, 1.973, 9.456], [0.003, 1.769, 6.505], [10.644, 9.736, 8.191], [3.408, 4.39, 1.082], [7.548, 8.387, 1.178]], "Ga": [[2.4, 8.175, 7.73], [5.287, 8.738, 6.185], [3.653, 6.476, 3.503], [4.666, 0.669, 4.243], [3.903, 3.497, 3.75], [1.738, 6.077, 9.881], [0.184, 4.248, 7.542], [4.722, 6.028, 8.231], [1.415, 0.756, 9.28], [1.271, 5.433, 4.656], [10.68, 9.301, 3.446]], "In": [[5.385, 3.033, 9.358], [9.493, 6.14, 2.878], [2.646, 9.082, 4.578], [7.746, 10.628, 4.116], [10.106, 7.409, 6.251], [3.793, 1.482, 0.874], [7.955, 2.791, 1.166], [7.698, 5.129, 10.075], [10.761, 0.476, 1.181], [6.959, 5.803, 5.593], [4.589, 9.412, 1.363], [3.384, 2.707, 6.95], [0.2, 3.815, 0.242], [7.379, 7.745, 8.539], [1.753, 9.183, 0.054], [7.065, 0.143, 10.606], [4.431, 10.793, 8.5], [7.511, 2.418, 7.135]], "O": [[9.728, 2.766, 7.62], [8.494, 2.805, 3.158], [9.204, 7.9, 1.423], [3.389, 8.1, 0.482], [9.037, 3.471, 10.369], [8.929, 1.001, 0.263], [8.853, 6.782, 9.702], [7.731, 5.473, 3.635], [7.079, 3.854, 8.567], [4.897, 10.771, 10.587], [6.642, 9.571, 2.255], [1.901, 7.043, 3.879], [3.832, 2.151, 4.999], [2.974, 1.426, 8.533], [2.978, 6.649, 8.647], [8.984, 9.252, 7.739], [7.291, 9.009, 10.451], [4.322, 5.559, 1.999], [3.453, 8.053, 6.247], [10.813, 4.617, 3.696], [0.574, 8.328, 7.508], [6.021, 6.371, 9.497], [2.733, 9.631, 8.782], [3.926, 3.32, 10.704], [9.91, 7.731, 4.202], [8.105, 0.862, 8.734], [6.388, 1.286, 3.969], [5.491, 1.61, 7.767], [6.528, 7.17, 1.944], [0.744, 9.621, 1.887], [5.476, 6.437, 4.157], [8.353, 6.612, 6.887], [7.987, 0.557, 6.071], [10.862, 2.456, 1.882], [0.153, 10.17, 9.847], [0.23, 2.049, 9.892], [1.935, 5.052, 0.487], [6.695, 8.836, 4.87], [0.285, 0.386, 7.542], [10.499, 1.935, 4.872], [0.657, 7.469, 10.391], [0.486, 4.882, 9.19], [9.393, 10.549, 2.975], [7.0, 4.656, 1.061], [4.33, 4.276, 7.88], [3.058, 4.878, 4.608], [6.265, 1.988, 0.236], [1.315, 2.983, 6.779], [7.061, 3.692, 5.634], [5.677, 3.799, 3.265], [0.392, 5.637, 6.298], [0.828, 9.804, 4.864], [5.725, 7.007, 6.951], [6.213, 9.614, 7.714], [4.32, 10.301, 5.513], [4.053, 0.227, 2.549], [2.052, 0.492, 0.217], [3.059, 3.047, 2.202], [4.219, 8.401, 3.288], [10.065, 5.492, 0.995]]}}, "run_times": ["melt and quench on the learned potential PET-MAD-S 1.6 (with VASP's single points, to correct its pressure), 6 runs (100 atoms): 3,526 to 5,759 s each on 16 vCPUs (AMD EPYC).", "r²SCAN+rVV10 relaxation in VASP, 6 runs (100 atoms): 935 to 8,832 s each on 16 vCPUs (AMD EPYC, Intel Xeon).", "r²SCAN response to a field in VASP, 4 runs (100 atoms): 2,094 to 2,925 s each on 16 vCPUs (AMD EPYC).", "r²SCAN+rVV10 force constants in VASP, 4 runs (100 atoms): 2,386 to 3,925 s each on 16 vCPUs (AMD EPYC).", "r²SCAN+rVV10 elastic constants in VASP, 6 runs (100 atoms): 2,307 to 12,705 s each on 16 vCPUs (AMD EPYC, Intel Xeon).", "HSE06 levels in VASP, 4 runs (100 atoms): 287 to 360 s each on 16 vCPUs (AMD EPYC).", "r²SCAN optical spectrum in VASP, 4 runs (100 atoms): 1,172 to 2,457 s each on 16 vCPUs (AMD EPYC, Intel Xeon)."]}